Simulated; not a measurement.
{"formula": "La4Ga2C", "space_group": "I4/mmm", "property": "Bader charges", "method": {"name": "r²SCAN, with Bader's analysis of the density", "program": "our DFT code", "known_error": "In our tests on over 100 crystals, our DFT code's and VASP's mean charges of an element differed by 0.01 e in the median, and by about 0.3 e at most, in perchlorates, where our DFT code's match a calculation with all the electrons."}, "notes": ["A Bader charge is not an oxidation state: in a salt it's usually smaller, and in an alloy it also counts how the atoms share the space.", "Our own script averages the atoms' charges, and gives any maximum of the density on a bond between two like atoms of a non-metal or metalloid to those atoms.", "Electrons between the atoms, as in an electride, count as an atom's unless the density has a maximum there."], "caution": "The crystal's structure or ground state is in some doubt; see the notes after the results.", "values": {"mean_charges_e": {"La": 1.34, "Ga": -1.69, "C": -1.98}, "mean_basin_volumes_Å3": {"La": 26.6, "Ga": 40.7, "C": 17.7}}, "structure": {"cell": {"a": 5.289, "c": 14.682}, "sites": [["La", "4c", 0, 0.5, 0], ["La", "4e", 0, 0, 0.1745], ["Ga", "4e", 0, 0, 0.3802], ["C", "2a", 0, 0, 0]], "relaxed_in": "r²SCAN", "starting_structure": "a calculated one from the Alexandria database"}, "ground_state": {"method": "r²SCAN", "program": "our DFT code", "energy_above_hull_meV_per_atom": 77, "magnetic_order": "none"}, "notes_on_the_results": {"notes": ["The remaining notes are on the crystal's structure and ground state.", "The ground state's bands, in r²SCAN, touch or overlap only slightly, and that functional can close a real gap."]}, "run_times": {"this_property": ["Our DFT code, r²SCAN single point with Bader charges (7 atoms, 512 k-points): 30 s on 4 vCPUs (Intel Xeon)."]}}